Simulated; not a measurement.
{"formula": "Hg2GeSiAs4", "space_group": "I-4", "property": "band gap", "method": {"name": "HSE06, without phonons or spin–orbit coupling, but for the values that name the coupling", "program": "dft"}, "notes": ["The change that spin–orbit coupling makes to the gap is from HSE06 made self-consistent with it.", "In our tests on 16 gaps under 4 eV, HSE06 with the coupling was 0.2 eV narrower than measured on average, and it can be 1 eV narrower in an ionic crystal."], "caution": "Some of these results are doubtful; see the notes after them.", "values": {"band_gap_eV": 0.1, "gap_type": "direct", "valence_top_at": "Γ", "conduction_bottom_at": "Γ", "least_direct_gap_eV": 0.1, "band_gap_with_spin_orbit_eV": 0.0}, "structure": {"cell": {"a": 5.916, "c": 11.156}, "sites": [["Hg", "2a", 0, 0, 0], ["Hg", "2c", 0, 0.5, 0.25], ["Ge", "2b", 0, 0, 0.5], ["Si", "2d", 0, 0.5, 0.75], ["As", "8g", 0.2171, 0.2558, 0.6277]], "relaxed_in": "r²SCAN+rVV10", "starting_structure": "a calculated one from the Open Quantum Materials Database"}, "ground_state": {"method": "r²SCAN+rVV10", "program": "dft", "energy_above_hull_meV_per_atom": 47, "band_gap_eV": 0.0, "band_gap_with_spin_orbit_eV": 0.0, "magnetic_order": "none"}, "notes_on_the_results": {"notes": ["With the coupling, any gap is under 0.05 eV.", "The remaining notes are on the crystal's structure and ground state.", "The ground state's bands, in r²SCAN+rVV10, touch or overlap only slightly, and that functional can close a real gap."], "on_the_method": {"known_error": "In our tests on 27 semiconductors to which it gave under 1 eV, HSE06 missed the measured gap by 0.2 eV on average."}}, "run_times": {"this_property": ["HSE06 single point with band energies, 4 runs (8 atoms, 75 k-points, bands at 3 k-points): 52 to 63 s each on 16 vCPUs (AMD EPYC), summing to 3.9 min.", "HSE06+SOC single point with band energies (8 atoms, 75 k-points, bands at 1 k-point): 2.6 min on 32 vCPUs (AMD EPYC).", "Together these used 2.4 vCPU-hours."]}}